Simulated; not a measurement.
{"formula": "Mg3Al2Si3O12", "space_group": "Ia-3d", "property": "relaxed structure and ground state", "method": {"name": "LDA", "program": "dft", "in_general": "The crystal is relaxed with density functional theory in a plane-wave PAW code, using LDA, the local density approximation, with spin. DFT starts from a learned potential's guess (PET-MAD or PET-OMat) where that lies near the starting structure, and from the starting structure too where the guess goes far. A few collinear magnetic orders are tried wherever a moment survives, and the relaxation keeps the starting symmetry unless such an order lowers it. All this is at 0 K, for perfectly ordered crystals, without zero-point energy, spin–orbit coupling, a Hubbard U or long-range dispersion forces.", "caveats": ["Its PAW files were made for PBE, and in tests two programs' LDA formation energies typically differed by 0.01 eV per atom, and by 0.02 in oxides."]}, "structure": {"cell": {"a": 11.349}, "sites": [["Mg", "24c", 0.125, 0, 0.25], ["Al", "16a", 0, 0, 0], ["Si", "24d", 0.375, 0, 0.25], ["O", "96h", 0.0326, 0.5518, 0.347]], "relaxed_in": "LDA", "starting_structure": "a measured one from the Crystallography Open Database", "before_relaxation": {"space_group": "Ia-3d", "cell": {"a": 11.454}, "sites": [["Mg", "24c", 0.125, 0, 0.25], ["Al", "16a", 0, 0, 0], ["Si", "24d", 0.375, 0, 0.25], ["O", "96h", 0.0329, 0.5503, 0.3467]]}}, "values": {"volume_Å3_per_atom": 9.14, "density_g_per_cm3": 3.66, "formation_energy_eV_per_atom": -3.222, "band_gap_eV": 5.33, "least_direct_gap_eV": 5.39, "magnetic_order": "none"}, "measured": ["Measured at 300 K: a = 11.454 Å (Pavese et al., American Mineralogist 80, 457, 1995; COD 9001685). The relaxed volume is 2.7% smaller. In the measured cell, the relaxed fractional coordinates put every atom within 0.02 Å of its measured place."], "notes_on_the_results": {"notes": ["Relaxed Mg₃Al₂Si₃O₁₂: space group Ia-3d, 80 atoms in the primitive cell, 9.14 Å³ per atom, 3.66 g/cm³", "Neighbours: Mg has 8 O (4 at 2.18 and 4 at 2.30 Å). Al has 6 O at 1.87 Å [AlO₆ octahedron]. Si has 4 O at 1.63 Å [SiO₄ tetrahedron, angles 100 to 114°]. O has 1 Si at 1.63 Å, 1 Al at 1.87 Å (Si–O–Al 130°) and 2 Mg at 2.18 and 2.30 Å. The shortest Mg–Si distance is 2.84 Å, Mg–Al 3.17 Å, Al–Si 3.17 Å, Mg–Mg 3.47 Å and Si–Si 3.47 Å.", "Formation energy: −3.222 eV per atom, from hcp Mg (space group P6_3/mmc), fcc Al (space group Fm-3m), Si (space group Fd-3m) and O₂ molecules.", "Magnetism: no moments survive from a start with parallel spins.", "Band gap (LDA): 5.33 eV, indirect, from H to Γ. The least direct gap is 5.39 eV, at Γ."]}, "run_times": {"this_calculation": ["The learned potential PET-MAD, first guess at the structure, which DFT may not use (80 atoms): 13 s on 4 vCPUs (Intel Xeon).", "LDA single point, 2 runs (80 atoms): 8 s (3×3×3 k-mesh, spin-polarised) and 19 s (4×4×4 k-mesh) on 16 vCPUs.", "LDA relaxation (80 atoms, 3×3×3 k-mesh, 6 steps): 12 s on 16 vCPUs (AMD EPYC).", "LDA single point with band energies, 3 runs (80 atoms, 3×3×3 k-mesh): from 14 s (bands at 11 k-points) to 18 s (bands at 22 k-points) on 16 vCPUs, summing to 49 s.", "Together these used 24 vCPU-minutes."]}}